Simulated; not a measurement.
{"formula": "MgHgS2", "space_group": "Cm", "property": "surface energy and band edges", "of": {"face": "(1 0 -1)", "terminations": ["S, with MgHgS at 0.13 Å beneath it as cut", "MgHgS2, with MgHgS at 1.13 Å beneath it as cut"]}, "method": {"name": "r²SCAN on a slab, with HSE06 for the band edges that are marked so", "program": "dft", "known_error": "In our tests on ten faces, ionisation energies were on average 0.4 eV off in HSE06 and 0.8 in r²SCAN, and up to 1.1 and 1.7 too low (MgO), and seven faces' affinities 0.3 and 0.4 eV off on average, and up to 0.9 and 1.2; the surface energy is untested."}, "notes": ["The band edges are the crystal's own, and leave out the face's states in the gap, which either side may hold.", "The slab's two sides differ, so its energy and stress are their means, and any pair of numbers is in the order of the terminations.", "The slab is bare and stoichiometric. A learned potential (PET-OMat) chose its cut and starting positions, from which r²SCAN relaxed it, with its middle held. A reconstruction may have been missed.", "The values leave out spin–orbit coupling.", "The remaining notes are on the crystal's structure and ground state.", "The gap in r²SCAN is typically 20 to 30% too narrow, by our tests."], "structure": {"cell": {"a": 15.081, "b": 4.116, "c": 7.058, "beta": 117.5}, "sites": [["Mg", "2a", 0, 0, 0], ["Mg", "2a", 0.255, 0, 0.5928], ["Hg", "2a", 0.5037, 0, 0.4975], ["Hg", "2a", 0.748, 0, 0.0805], ["S", "2a", 0.0712, 0, 0.3911], ["S", "2a", 0.313, 0, 0.3206], ["S", "2a", 0.5568, 0, 0.9], ["S", "2a", 0.8156, 0, 0.8062]], "relaxed_in": "r²SCAN", "starting_structure": "a calculated one from the Alexandria database", "slab": {"atoms": 40, "thickness_A": 17.6, "surface_cell": {"a": 4.12, "b": 13.38, "gamma": 90.0}}}, "values": {"mean_surface_energy_J_per_m2": 0.39, "ionisation_energy_eV": [6.35, 6.25], "electron_affinity_eV": [4.86, 4.77], "ionisation_energy_hse06_eV": [6.71, 6.63], "electron_affinity_hse06_eV": [4.67, 4.58], "filled_surface_states_above_valence_top_eV": 0.27, "mean_tensile_surface_stress_averaged_over_directions_N_per_m": 0.0, "outer_atoms_move_out_from_slab_middle_A": [{"S": 0.18}, {"S": {"least": 0.06, "greatest": 0.23}, "Hg": -0.5, "Mg": -0.58}]}, "ground_state": {"method": "r²SCAN", "program": "dft", "energy_above_hull_meV_per_atom": 36, "magnetic_order": "none"}, "notes_on_the_results": {"notes": ["The cut breaks 3.6 Hg–S (2.57 Å) and 3.6 Mg–S (2.45 to 2.46 Å) bonds per nm², for the two new faces together."]}, "run_times": {"this_property": ["The learned potential PET-OMat, first guess at the structure, which DFT may not use (8 atoms): 10 s on 4 vCPUs (AMD EPYC).", "The learned potential PET-OMat, screening and relaxations of candidate slabs, 5 runs (at most 128 atoms): from 34 s (1 face) to 5.4 min (14 faces) on 16 vCPUs, summing to 9.2 min.", "r²SCAN relaxation in a fixed cell, 6 runs (cell with vacuum): from 26 s (40 atoms, 4 k-points, 6 steps) to 40 s (40 atoms, 6 k-points, 7 steps) on 16 vCPUs, summing to 3.2 min.", "r²SCAN single point, 16 runs: from 13 s (40 atoms, 6 k-points, cell with vacuum) to 2.7 min (48 atoms, 56 k-points, cell with vacuum) on 16 vCPUs, summing to 16 min.", "r²SCAN single point, 8 runs: from 9 s (8 atoms, 72 k-points) to 47 s (24 atoms, 10 k-points, cell with vacuum) on 4 vCPUs (Intel Xeon), summing to 4.1 min.", "r²SCAN single point with band energies, 3 runs (cell with vacuum): from 67 s (64 atoms, 6 k-points, bands at 17 k-points) to 86 s (64 atoms, 9 k-points, bands at 14 k-points) on 16 vCPUs, summing to 3.8 min.", "r²SCAN single point with band energies, 2 runs (8 atoms, bands at 1 k-point): 10 s (45 k-points) and 20 s (80 k-points) on 4 vCPUs (Intel Xeon).", "HSE06 single point, 4 runs: from 21 s (24 atoms, 3 k-points, cell with vacuum) to 54 s (40 atoms, 4 k-points, cell with vacuum) on 16 vCPUs, summing to 2.1 min.", "Together these used 9.3 vCPU-hours.", "These runs were for 6 cuts of its faces together."]}}